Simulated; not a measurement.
{"material": "amorphous Ge₂₇Sb₂₅S₂₄Se₂₄", "nominal_atomic_percent": {"Ge": 27.0, "S": 24.0, "Sb": 25.0, "Se": 24.0}, "how_its_cells_were_made": "A learned potential (a NEP) cooled 6 melts of about 100 atoms (starting temperature 1200 K) at 0.7 K/ps, under 0.3 GPa, and another, PET-MAD, annealed them. VASP, in r²SCAN+rVV10 without spin, then relaxed each glass's atoms and volume at 0 K. The melts were cooled under a load, which was chosen to bring six trial glasses near their measured densities. So fast a quench leaves more disorder than a real glass has, and the composition may really crystallise or unmix.", "cell": "Number 6 of 6. One cell's values scatter about the glass's.", "atoms_in_the_cell": {"Ge": 28, "S": 25, "Sb": 26, "Se": 25}, "structure": {"method": "A learned potential's quench, last relaxed in r²SCAN+rVV10 by our DFT code.", "cubic_cell_side_angstrom": 14.16, "positions_angstrom": {"Ge": [[1.89, 3.46, 9.47], [7.5, 8.75, 11.91], [10.67, 7.17, 11.14], [0.75, 5.45, 12.03], [9.29, 3.6, 2.14], [5.39, 0.8, 13.29], [4.2, 9.92, 9.76], [7.35, 1.18, 9.35], [3.72, 4.07, 14.02], [7.18, 12.17, 11.8], [12.92, 7.96, 8.27], [13.62, 2.18, 5.87], [10.46, 7.35, 13.62], [11.84, 12.21, 9.72], [3.82, 11.6, 13.32], [4.58, 1.56, 7.58], [6.34, 13.25, 0.81], [13.7, 7.58, 0.34], [7.75, 2.49, 7.3], [8.25, 1.09, 12.46], [11.38, 10.77, 6.69], [9.62, 2.55, 5.68], [2.79, 1.69, 4.64], [0.96, 11.0, 8.17], [9.0, 8.97, 4.53], [12.02, 0.47, 11.83], [5.99, 8.3, 3.02], [11.87, 5.19, 10.2]], "S": [[6.1, 1.66, 5.97], [5.33, 7.36, 5.09], [12.9, 4.02, 3.16], [8.5, 7.11, 10.48], [0.96, 8.66, 8.67], [13.97, 7.44, 12.18], [13.24, 5.79, 8.48], [3.95, 9.27, 2.49], [2.71, 2.33, 11.34], [7.14, 10.37, 3.92], [11.48, 12.52, 12.08], [5.39, 0.1, 9.04], [2.69, 3.87, 5.33], [14.11, 0.67, 12.76], [8.63, 13.16, 0.79], [10.75, 4.47, 5.75], [9.11, 10.47, 12.25], [7.33, 2.7, 10.94], [11.8, 8.96, 0.24], [2.31, 5.61, 10.51], [8.13, 2.68, 3.95], [2.92, 0.45, 6.56], [10.23, 3.99, 9.31], [1.5, 4.78, 14.02], [4.52, 13.22, 11.93]], "Sb": [[9.04, 13.04, 4.21], [1.7, 0.2, 10.92], [2.67, 9.56, 11.93], [11.63, 2.12, 2.18], [12.01, 6.22, 2.59], [1.87, 4.72, 3.2], [3.14, 1.48, 0.57], [4.73, 7.88, 13.11], [3.13, 8.56, 5.27], [5.03, 5.26, 11.93], [0.32, 0.56, 8.11], [13.57, 10.3, 2.81], [7.08, 5.05, 7.48], [6.66, 4.9, 4.62], [4.83, 1.74, 2.87], [7.84, 5.05, 12.89], [13.85, 12.24, 6.16], [9.0, 6.16, 3.01], [2.52, 6.94, 7.58], [6.81, 10.81, 6.5], [9.82, 5.77, 7.63], [0.1, 12.23, 13.74], [2.88, 7.49, 1.15], [7.97, 7.44, 0.45], [9.19, 10.76, 0.58], [11.36, 0.78, 4.81]], "Se": [[5.89, 10.92, 0.22], [0.06, 11.59, 10.28], [8.61, 9.05, 6.97], [13.27, 3.81, 11.51], [1.19, 7.06, 4.13], [8.45, 12.86, 6.71], [10.62, 2.01, 12.85], [3.31, 11.46, 8.13], [5.59, 13.43, 3.11], [11.39, 5.26, 0.25], [12.86, 12.62, 1.73], [10.7, 10.95, 4.2], [2.44, 12.67, 0.83], [7.56, 3.07, 0.53], [4.19, 3.7, 8.42], [11.54, 9.03, 9.88], [0.91, 9.7, 0.72], [12.1, 0.66, 9.38], [8.76, 13.66, 10.24], [0.63, 1.11, 3.93], [1.29, 11.07, 4.39], [12.35, 8.52, 6.07], [4.7, 7.82, 8.75], [4.32, 5.38, 2.01], [6.57, 10.45, 9.93]]}}, "density": {"method": "The volume that VASP's r²SCAN+rVV10 gave after the learned potential's quench.", "known_error": "It was about 4% under the measured density in 32 chalcogenide glasses and films.", "g_per_cm3": 4.66}, "thermal_conductivity": {"method": "Calculated by the harmonic theory of Allen and Feldman, in r²SCAN+rVV10 without spin, by our plane-wave PAW DFT code. That relaxed the cell's atoms again at its volume, to 0.003 eV/Å, and found its force constants by perturbation theory, at 300 eV and Γ. They were interpolated to 4×4×4 wavevectors. The long-ranged forces of the Born charges are left out in this cell, where the filled and empty levels at that k-point, which may be a defect's, lie within 0.5 eV, and the levels there are smeared by 0.05 eV. A mode's diffusivity sums its couplings to the others by the heat flux, and we gave that sum's delta function a Gaussian's standard deviation of 0.41 meV, which is four spacings of the lower half of the modes. The modes have Bose–Einstein statistics, and the structure is frozen at every temperature. Anharmonicity, the long free paths of sound waves, any electrons' heat and a film's interfaces are left out.", "known_error": "It usually reads low, and it failed its check on changes. For about 35 chalcogenide glasses and films at room temperature, it gave a median of about 0.75 of the measured value, and 0.6 to 1.15 for eight in ten. Most bulk selenides read about 0.7, as did Ge₂Sb₂Te₅, the best-measured film, while one laboratory's films and two Te-rich glasses mostly read high. It followed the changes among bulk Ge–Ga–Se glasses, but among like tellurides it did worse than assuming none. Other temperatures are unchecked, and many such glasses soften or crystallise below 600 K.", "at_300_k_w_per_m_k": 0.176, "along_x_y_and_z_at_300_k_w_per_m_k": [0.182, 0.168, 0.178], "by_temperature_w_per_m_k": {"100 K": 0.158, "150 K": 0.168, "200 K": 0.172, "250 K": 0.175, "300 K": 0.176, "400 K": 0.177, "500 K": 0.178, "600 K": 0.178}}, "run_times": ["r²SCAN+rVV10 relaxation, perturbation theory and Allen–Feldman sums in our DFT code (104 atoms): 847 s on 16 vCPUs (AMD EPYC)."]}